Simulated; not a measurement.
{"formula": "MnFe2Sb2(PO4)6", "space_group": "R-3", "property": "dielectric response", "method": {"name": "r²SCAN+U (U = 1.7 eV on Mn and 2.5 eV on Fe) finite displacements for the vibrations and the Born charges, by forces and Berry phases, and HSE06 perturbation theory for the electronic permittivity, at 0 K, in its magnetic order", "program": "dft", "known_error": "In our tests of this method on magnetic insulators in which HSE06 gave a value, most of them with a U, the electronic permittivity was typically 5% from the measured one (12 crystals, whose mean errors reached 10%), and the static one typically 7% (15, many measured at room temperature, whose mean errors reached 21%)."}, "notes": ["Perturbation theory here doesn't take r²SCAN with spin, so the electronic permittivity is HSE06's, on the same structure.", "The indices and the reflectance, at normal incidence, hold well below the gap and above the vibrations, and the polarisability is by Clausius and Mossotti's relation. A single permittivity is a mean over directions, and the single index and the reflectance follow from the mean electronic permittivity. The principal indices are listed lowest first, and the birefringence is their spread.", "Tensors have x along a and y in the plane of a and b, and a Born tensor is that of the atom at its site's listed position, with a row for each direction of the field. An element's sites are numbered in the structure's order.", "The listed frequencies are harmonic, at Γ and transverse, with each degenerate set given once. Stability away from Γ wasn't calculated.", "The values leave out spin–orbit coupling.", "The remaining notes are on the crystal's structure and ground state.", "In our tests on oxides, the gap in r²SCAN with a U missed measured ones by 0.5 eV on average, and was about as often too wide as too narrow.", "r²SCAN+U can choose the wrong magnetic order, or give one to a crystal that really has none."], "structure": {"cell": {"a": 8.367, "c": 21.799}, "sites": [["Mn", "3a", 0, 0, 0], ["Fe", "6c", 0, 0, 0.1461], ["Sb", "6c", 0, 0, 0.3545], ["P", "18f", 0.0067, 0.2943, 0.7492], ["O", "18f", 0.0016, 0.2002, 0.8084], ["O", "18f", 0.026, 0.191, 0.0804], ["O", "18f", 0.0744, 0.2206, 0.6953], ["O", "18f", 0.0799, 0.2194, 0.405]], "relaxed_in": "r²SCAN+U (U = 1.7 eV on Mn and 2.5 eV on Fe)", "starting_structure": "a calculated one from the Materials Project"}, "values": {"static_permittivity": 8.34, "electronic_permittivity": 2.96, "ionic_permittivity": 5.38, "refractive_index": 1.72, "principal_refractive_indices": [1.717, 1.717, 1.724], "birefringence": 0.007, "reflectance_below_the_gap": 0.07, "electronic_polarisability_Å3_per_formula_unit": 41.5, "static_permittivity_tensor": [[8.27, 0, 0], [0, 8.27, 0], [0, 0, 8.47]], "electronic_permittivity_tensor": [[2.95, 0, 0], [0, 2.95, 0], [0, 0, 2.97]], "born_charges_e": [{"site": "Mn", "mean": 2.6, "tensor": [[2.33, -0.22, 0], [0.22, 2.33, 0], [0, 0, 3.16]]}, {"site": "Fe", "mean": 3.98, "tensor": [[3.82, -0.25, 0], [0.25, 3.82, 0], [0, 0, 4.31]]}, {"site": "Sb", "mean": 5.06, "tensor": [[5.2, -0.42, 0], [0.42, 5.2, 0], [0, 0, 4.78]]}, {"site": "P", "mean": 4.0, "tensor": [[4.05, 0.43, 0.29], [-0.72, 4.16, -0.34], [0.5, 0.36, 3.78]]}, {"site": "O1", "mean": -1.86, "tensor": [[-1.28, 0.48, -0.63], [0.56, -2.04, 1.13], [-0.6, 0.9, -2.25]]}, {"site": "O2", "mean": -1.93, "tensor": [[-1.96, 0.97, -0.04], [0.97, -2.14, 0.17], [-0.28, 0.45, -1.69]]}, {"site": "O3", "mean": -1.82, "tensor": [[-1.54, 0.33, 0.53], [0.56, -1.77, -0.73], [0.66, -0.69, -2.14]]}, {"site": "O4", "mean": -1.84, "tensor": [[-1.61, 0.7, 0.24], [1.02, -2.65, -0.58], [0.53, -0.78, -1.26]]}], "infrared_active_frequencies_cm-1": [98, 111, 126, 160, 172, 186, 224, 233, 242, 248, 271, 288, 308, 318, 349, 354, 363, 402, 451, 472, 536, 562, 563, 569, 615, 661, 971, 1003, 1007, 1030, 1055, 1128, 1147, 1242], "permittivity_that_each_adds": [0.51, 0.07, 0.1, 0.14, 0.54, 0.04, 0.84, 0.34, 0.01, 0.26, 0.15, 0.0, 0.08, 0.0, 0.45, 0.47, 0.33, 0.01, 0.03, 0.01, 0.06, 0.02, 0.03, 0.0, 0.05, 0.04, 0.01, 0.39, 0.16, 0.06, 0.02, 0.11, 0.0, 0.05], "other_optical_frequencies_cm-1": [52, 102, 132, 147, 168, 188, 189, 225, 230, 244, 269, 291, 328, 346, 355, 367, 408, 408, 451, 467, 533, 558, 578, 589, 637, 668, 951, 993, 1008, 1035, 1051, 1126, 1131, 1204], "highest_polar_longitudinal_frequency_cm-1": 1292}, "ground_state": {"method": "r²SCAN+U", "program": "dft", "energy_above_hull_meV_per_atom": 0, "magnetic_order": "ferrimagnetic"}, "notes_on_the_results": {"notes": ["Of the 5.38 that the ions add to the mean permittivity, 0.84 comes from the vibration at 224 cm⁻¹ (kinetic energy 82% O), 0.54 from that at 172 cm⁻¹ (50% O, 34% Mn and 12% P) and 0.51 from that at 98 cm⁻¹ (87% Mn). The polar vibrations' mean frequency, weighted by what each adds and taken over inverse squares, is 202 cm⁻¹.", "The lowest optical vibration's kinetic energy is 91% O, and the highest one's 63% O and 36% P.", "The structure's symmetry forbids piezoelectricity.", "For comparison, the crystal was relaxed again and calculated wholly in PBEsol, with a U of 3.5 eV on Fe and 3.9 eV on Mn. Its volume there is 0.6% larger. Its gap on the k-mesh is then 2.43 eV. That gives a mean electronic permittivity of 3.45 and a static one of 9.43, with the lowest vibration at 50 cm⁻¹. That relaxation, and any run in PBEsol with phonons or Berry phases, count in this record's times, but not in its values."]}, "run_times": {"this_property": ["r²SCAN+U finite-difference Γ-point phonons with their ground state (35 atoms, 50 k-points, spin-polarised): 18 min on 16 vCPUs (Intel Xeon).", "r²SCAN+U single point with Berry-phase polarisation, 36 runs (35 atoms, 4×4×4 k-mesh, spin-polarised): 23 s to 2.0 min each on 16 vCPUs, summing to 42 min.", "HSE06 single point (35 atoms, 16 k-points, spin-polarised): 1.9 min on 16 vCPUs (Intel Xeon).", "HSE06 DFPT permittivity and Born charges with their ground state (35 atoms, 16 k-points, further k-points of its own for the field's response, spin-polarised): 8.1 min on 32 vCPUs (Intel Xeon).", "PBEsol+U single point (35 atoms, 3×3×3 k-mesh, spin-polarised): 16 s on 4 vCPUs (AMD EPYC).", "PBEsol+U single point (35 atoms, 98 k-points, spin-polarised): 14 s on 16 vCPUs (AMD EPYC).", "PBEsol+U relaxation (35 atoms, 3×3×3 k-mesh, spin-polarised, 6 steps): 18 s on 16 vCPUs (AMD EPYC).", "PBEsol+U single point with band energies, 3 runs (35 atoms, 98 k-points, spin-polarised): from 19 s (bands at 15 k-points) to 31 s (bands at 45 k-points) on 16 vCPUs, summing to 73 s.", "PBEsol+U DFPT Γ-point phonons, permittivity and Born charges with their ground state (35 atoms, 50 k-points, further k-points of its own for the field's response, spin-polarised): 4.8 min on 16 vCPUs (Intel Xeon).", "Together these used 22 vCPU-hours."]}}